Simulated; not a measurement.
{"formula": "ZrVFe4", "space_group": "F-43m", "property": "optical response and colour of a metal", "method": {"name": "r²SCAN", "program": "dft", "known_error": "In our tests on 21 metals, its reflectance near 633 nm missed the measured one by 4 percentage points in the median, but by 19 to 28 in copper, TiN and AuAl₂, and in an earlier test by 38 in VN."}, "notes": ["The spectrum is that of independent particles, without local fields or spin–orbit coupling. The free electrons' damping isn't calculated, but taken as 0.1 eV. The transitions between bands are smeared by 0.1 eV, and their lifetimes, which would smooth peaks and dips, are left out.", "A reflectance is a flat surface's at normal incidence, and the colour is that of its mirror reflection in daylight. They and ε are means over polarisations. The film is free-standing and has that mean ε, and the sunlight is AM1.5G. The sphere is far smaller than the wavelength, and a value for a range is a mean over photon energy.", "These are the figures of the magnetic order that is given, and can change much with that order. The plasma energy and colour can be far off if the moments are false.", "The lowest plasmon is taken as the first energy at which ε₁ rises through zero with an ε₂ under 2, or under 5 if that zero is sharp. The strongest peak of energy loss can lie far higher. Over 8 eV ε₁ often grazes zero, so the plasmon can be many eV wide, and another zero could have counted. Its energy hasn't been tested against measurement.", "The remaining notes are on the crystal's structure and ground state.", "r²SCAN puts the magnetic metals Cr, Fe and Co too low in energy beside many of their compounds, so one that has been made can seem unstable, most of all where that element is among its competing phases.", "r²SCAN can give a metal moments that are too large, or that the real one lacks, and can choose the wrong order."], "values": {"unscreened_plasma_energy_of_free_electrons_eV": 3.48, "lowest_plasmon_eV": 9.46, "interband_onset_eV": null, "reflectance_percent": {"450 nm": 53, "550 nm": 64, "633 nm": 61, "650 nm": 61}, "permittivity_at_633_nm": {"ε1": -2.9, "ε2": 28}, "interband_ε2": {"0.5 eV": 62, "0.75 eV": 47, "1 eV": 40, "1.25 eV": 38, "1.5 eV": 42, "2 eV": 27, "3 eV": 15, "5 eV": 9.7}, "plasmonic_quality_−ε1/ε2_at_633_nm": 0.11, "colour_CIELAB": {"L*": 83, "a*": -3, "b*": 8, "C*": 9}, "sunlight_absorbed_by_an_opaque_piece_percent": 39, "daylight_through_a_10_nm_film_percent": 18, "absorption_of_a_small_sphere_in_water_um2_per_um3": {"400 to 700 nm": 14, "700 to 1350 nm": 3.6}, "mean_interband_ε2_from_800_to_2500_nm": 44}, "structure": {"cell": {"a": 6.927}, "sites": [["Zr", "4a", 0, 0, 0], ["V", "4c", 0.25, 0.25, 0.25], ["Fe", "16e", 0.6243, 0.6243, 0.6243]], "relaxed_in": "r²SCAN", "starting_structure": "a calculated one from the Alexandria database"}, "ground_state": {"method": "r²SCAN", "program": "dft", "energy_above_hull_meV_per_atom": 86, "magnetic_order": "ferrimagnetic"}, "notes_on_the_results": {"notes": ["The mean ε₁ first rises through zero at 0.67 eV, but with an ε₂ of 53 that is too damped to count as a plasmon. The lowest zero that is sharp, or has little loss, is the plasmon at 9.46 eV.", "The mean ε₂ of the transitions between bands is already over 1 at 0.3 eV, the lowest energy that is looked at, so no onset is given. A clear window, in which it stays under 1 just above the plasmon, is looked for only where the plasmon lies under 5 eV.", "The absorption of a small sphere of it in water has no strong, clear peak between 0.5 and 5 eV, but rises to 55 μm² per μm³ by 5 eV. The sphere's plasmon needs ε₁ near −3.5 and a small ε₂."]}, "run_times": {"this_property": ["r²SCAN single point with independent-particle optics (6 atoms, 10×10×10 k-mesh, 107 bands, k·p interpolation between the k-points, spin-polarised): 1.9 min on 4 vCPUs (Intel Xeon)."]}}